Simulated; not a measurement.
{"formula": "Zr2NbRu5B2", "space_group": "P4/mbm", "property": "plasma frequency and Fermi velocity", "method": {"name": "r²SCAN", "program": "The DFT code and BoltzTraP2 26.3.1", "known_error": "In our tests on 28 metals, its plasma frequencies missed the measured ones by 13% in the median and were mostly too high, most of all in the magnets Fe and FeSn, at 1.7 and 2.6 times the measured."}, "notes": ["BoltzTraP2 interpolated the bands from 210 irreducible k-points. The sums over the Fermi surface are at 300 K, without spin–orbit coupling. The plasma frequency is Drude's, unscreened. All electrons are taken to have one mean free path λ, which isn't calculated. Correlations that make electrons heavier are left out."], "structure": {"cell": {"a": 9.442, "c": 3.097}, "sites": [["Zr", "4g", 0.1753, 0.6753, 0], ["Nb", "2a", 0, 0, 0], ["Ru", "2c", 0, 0.5, 0.5], ["Ru", "8j", 0.0709, 0.2179, 0.5], ["B", "4g", 0.3786, 0.8786, 0]], "relaxed_in": "r²SCAN", "starting_structure": "a calculated one from the Alexandria database"}, "values": {"plasma_frequency_eV": 2.85, "rms_fermi_velocity_1e5_m_per_s": 4.0, "resistivity_times_mean_free_path_1e-16_ohm_m2": 26.4, "lowest_plasma_frequency_eV": 2.8, "highest_plasma_frequency_eV": 2.93, "resistivity_times_mean_free_path_along_best_axis_1e-16_ohm_m2": 21.2, "resistivity_times_mean_free_path_along_worst_axis_1e-16_ohm_m2": 30.0}, "ground_state": {"method": "r²SCAN", "program": "dft", "energy_above_hull_meV_per_atom": 0, "magnetic_order": "none"}, "notes_on_the_results": {"notes": ["The plasma frequency is 2.80 eV in the ab plane and 2.93 along c, with a root mean square of 2.85. On their own k-mesh, these sums have 0.27 states per eV and atom at the Fermi level.", "The resistivity times λ is 30.0 × 10⁻¹⁶ Ω m² in the ab plane and 21.2 along c, with a harmonic mean of 26.4."]}, "run_times": {"this_property": ["r²SCAN single point with band energies, 5 runs (20 atoms, 162 k-points): from 7 s (bands at 42 k-points) to 48 s (bands at 320 k-points) on 16 vCPUs, summing to 2.4 min.", "BoltzTraP2, band interpolation and Boltzmann transport, 3 runs (20 atoms, 10 bands): from 3 s (42 irreducible k-points) to 4 s (210 irreducible k-points) on 4 vCPUs (AMD EPYC), summing to 10 s.", "Together these used 39 vCPU-minutes."]}}